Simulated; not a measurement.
{"property": "core-level binding energies and their shifts (XPS)", "surface": "dried amorphous SiO₂, with strained, exposed Si and 1.4 free OH per nm²", "species": "iPrOH (isopropanol), adsorbed whole. Its O is bonded to 1 Si of the surface.", "structure_from": "r²SCAN+rVV10 in our DFT code relaxed it, after a search with a learned potential. It's the lowest structure found in which the adsorbate stays whole, but the search also met a lower product of a reaction.", "series": ["Core levels after adsorption of water and the alcohols, ROH, on dried amorphous SiO₂, with strained, exposed Si and 1.4 free OH per nm², changing the group R", "Core levels after adsorption of iPrOH on amorphous SiO₂, changing how the surface is ended"], "slab": "The slab was cut from a glass that the learned potential PET-MAD-S 1.6 quenched from the melt, and that r²SCAN+rVV10 relaxed to zero stress. Its lower part is held, and the cut bonds there are capped with H or OH. That potential chose which silanols to condense, and annealed the top, and r²SCAN+rVV10 then chose among several forms. Here its cell has 59 O, 29 Si, 16 H and 3 C in all, on 1.45 nm², which makes 0.69 of the added species per nm². This is one patch of 1.5 nm² of one glass, whose sites differ from each other and from other patches'. It has strained small rings, and hollows about 5 Å deep. Its two silanols are a vicinal pair, with no hydrogen bond. One top Si is strongly flattened, and may be unusually reactive. The clean face is metastable, as a rearranged form of a slab of 95 atoms lies about 2.4 eV lower in r²SCAN+rVV10.", "definition": "A binding energy is the energy that takes one electron out of that atom's core shell, with the other electrons relaxed and the nuclei held, as in the main line of an X-ray photoelectron spectrum (XPS). It counts from the clean face's vacuum level, with the substrate's own lines held where they are on the clean face, as spectra are aligned in practice. A measured spectrum counts from the sample's Fermi level, and so lies several eV lower, so it's the distances between the lines here, the substrate's included, that compare with one. A shift is this line less the other, so that a positive one is a higher binding energy. Its initial-state part is the change in the depth of the shell's Kohn–Sham level without a hole, and its final-state part is the rest, which is negative where the hole is better screened. Satellites, multiplets and vibrations are left out.", "method": "Plane-wave PAW DFT in VASP 6.6.1, in r²SCAN, HSE06 and PBEsol, all on that one structure, with a cutoff of 450 eV, real-space projectors, Gaussian smearing of 0.05 eV, the Γ point, and the Coulomb kernel cut off across the vacuum. The PAW files are O, Si_GW, H and C. Each energy is the difference of two self-consistent total energies, with and without the hole (ΔSCF). The hole is spherical and has no spin, and the rest of the core is frozen. The runs have no spin. The electron leaves the slab. Our own classical correction turns the thin slab, with a hole in every cell, into a thick solid with one hole. It treats the hole as a charge in a layered dielectric (after Komsa and Pasquarello, Phys. Rev. Lett. 110, 095505, 2013), whose permittivity is the slab's own answer to a field in r²SCAN. With a hole the bands' fillings are held, with few or no empty bands, so VASP's warnings of too few bands and of their order are expected. The energy is minimised until a step gains under 3 meV, or for at most 16 steps (twice, if those still gain over 30), in PBEsol from the ground state's orbitals, and then in each other functional from the last one's. That aims at the state which grows out of the ground state, though where the hole pulls an empty level down, electrons can drift into it. Charges are Bader's, from critic2, and count the hole's own. They're only a rough guide to a shift, since a hole makes its atom's basin swell, and the border between two atoms of one element moves easily. So a species' gain of Bader electrons overstates what the hole draws from the slab, most of all where its atom is bonded to the surface. A bond here is a distance within about 0.4 Å of the sum of two covalent radii.", "scale": "The calculation gives only differences, so each functional is made to match one measured line of each element, which no shift depends on: O 1s at 539.9 eV in H2O gas (as given by Ozaki et al., 2016); C 1s at 290.84 eV in CH4 gas (as given by Wang and Chong, 2025); Si 2p3/2 at 107.1 eV in SiH4 gas (our estimate from the 107.3 eV that Ozaki et al., 2016 give for Si 2p, which we take for the doublet's centre).", "known_errors": "Our lab check was on OH, water and small molecules on oxides, half of them on TiO₂. r²SCAN missed 14 measured shifts between two lines of one element in one sample by 0.30 eV on average, or 11% of their mean size (HSE06 by 0.31 eV and PBEsol by 0.29 eV), and by 1.1 at most, and had the right sign in 14 of the 14 of 0.2 eV or more. It missed 4 distances between lines of unlike elements by 0.34 eV on average, or 0.16% (HSE06 by 0.26 eV and PBEsol by 0.53 eV), and by 0.5 at most. That met our own marks. It had no case like this one, with such a species on this sort of substrate, so these values' errors may be larger. On the molecules by which we chose the PAW files, r²SCAN's shifts differed on average from those of all-electron PySCF, whose whole core relaxes, by 0.03 eV for O (2%; 8 molecules; 0.05 eV in the final-state part alone), 0.05 eV for C (1%; 10 molecules; 0.03 eV in the final-state part alone) and 0.18 eV for Si (7%; 6 molecules; 0.11 eV in the final-state part alone). In tests on a few insulators and semiconductors, a line moved by 0.03 eV on average and 0.16 at most with the holes twice as far apart, at the same coverage (21 holes, in PBEsol); by 0.03 eV on average and 0.10 at most with a thicker slab (9 holes, in PBEsol); by 0.01 eV on average and 0.08 at most with a finer k-mesh (15 holes, in PBEsol); by 0.03 eV on average and 0.13 at most with a cutoff of 600 eV and exact projectors (9 holes, in r²SCAN). Between our thin slabs of one compound, the distance of the substrate's own lines from each other varies by up to about 0.4 eV (0.7 in SrTiO₃). No shift of a surface species from a free molecule was checked against measurements, and such a one also has the error of the face's vacuum level. The lines are for this coverage, and include the field of the species in the other cells. In three PBEsol tests outside metals, a quarter of the coverage moved a line by 0.14 to 0.37 eV, or 14 to 27% of the species' change to the vacuum level. A line also depends on its structure: bonds 0.02 Å shorter moved one molecule's Hf 4f by 0.22 eV.", "substrate": {"about": "Its own lines are of a hole on one atom near the clean slab's middle, which is only 5 Å under its outermost atoms, moved by their initial-state shifts to the mean of that element's atoms there.", "binding_energy_eV": {"Si 2p3/2": {"r²SCAN": 108.81, "HSE06": 108.85, "PBEsol": 108.57}, "O 1s": {"r²SCAN": 538.17, "HSE06": 538.16, "PBEsol": 538.18}}, "standard_deviation_of_those_atoms'_levels_in_r²SCAN_eV": {"Si": 0.18, "O": 0.16}, "electronic_permittivity_in_the_slab's_middle_in_r²SCAN": 2.3, "change_of_the_vacuum_level_from_the_clean_face's_in_r²SCAN_eV": -1.12}, "lines": [{"line": "O 1s", "atom": "O1", "which_is": "O in iPrOH, bonded to H and C, and to Si of the surface", "atoms_like_it_with_itself": 1, "bond_lengths_ang": {"H": [0.97], "C": [1.5], "surface Si": [1.82]}, "height_over_the_clean_face's_outermost_heavy_atom_ang": 0.2, "binding_energy_eV": {"r²SCAN": 541.05, "HSE06": 541.07, "PBEsol": 541.02}, "shifts": [{"from": "the substrate's own line", "eV": {"r²SCAN": 2.88, "HSE06": 2.91, "PBEsol": 2.84}, "initial-state_part_in_r²SCAN_eV": 2.74, "final-state_part_in_r²SCAN_eV": 0.14}, {"from": "free iPrOH's O bonded to H and C", "eV": {"r²SCAN": 2.56, "HSE06": 2.58, "PBEsol": 2.45}, "initial-state_part_in_r²SCAN_eV": 3.76, "final-state_part_in_r²SCAN_eV": -1.2}], "in_r²SCAN": {"bader_charge_without_and_with_the_hole_e": [-1.26, -0.84], "species'_gain_of_bader_electrons_with_the_hole": 0.14, "correction_for_the_hole's_images_already_included_eV": 2.36}}, {"line": "C 1s", "atom": "C2", "which_is": "C in iPrOH, bonded to H, O and 2 C", "atoms_like_it_with_itself": 1, "bond_lengths_ang": {"H": [1.09], "O": [1.5], "C": [1.51, 1.51]}, "height_over_the_clean_face's_outermost_heavy_atom_ang": 0.8, "binding_energy_eV": {"r²SCAN": 293.63, "HSE06": 293.75, "PBEsol": 293.58}, "shifts": [{"from": "free iPrOH's C bonded to H, O and 2 C", "eV": {"r²SCAN": 1.37, "HSE06": 1.44, "PBEsol": 1.27}, "initial-state_part_in_r²SCAN_eV": 2.18, "final-state_part_in_r²SCAN_eV": -0.81}], "in_r²SCAN": {"bader_charge_without_and_with_the_hole_e": [0.37, -0.6], "species'_gain_of_bader_electrons_with_the_hole": 0.11, "correction_for_the_hole's_images_already_included_eV": 2.43}}, {"line": "C 1s", "atom": "C3", "which_is": "C in iPrOH, bonded to 3 H and C", "atoms_like_it_with_itself": 1, "bond_lengths_ang": {"H": [1.09, 1.09, 1.09], "C": [1.51]}, "height_over_the_clean_face's_outermost_heavy_atom_ang": 0.9, "binding_energy_eV": {"r²SCAN": 291.24, "HSE06": 291.26, "PBEsol": 291.19}, "shifts": [{"from": "free iPrOH's C bonded to 3 H and C (the mean of 2 such atoms, at 290.64 eV in r²SCAN, which lie from 290.56 to 290.73)", "eV": {"r²SCAN": 0.59, "HSE06": 0.61, "PBEsol": 0.51}, "initial-state_part_in_r²SCAN_eV": 1.36, "final-state_part_in_r²SCAN_eV": -0.77}], "in_r²SCAN": {"bader_charge_without_and_with_the_hole_e": [-0.06, -1.11], "species'_gain_of_bader_electrons_with_the_hole": 0.07, "correction_for_the_hole's_images_already_included_eV": 2.43}}, {"line": "C 1s", "atom": "C4", "which_is": "C in iPrOH, bonded to 3 H and C", "atoms_like_it_with_itself": 1, "bond_lengths_ang": {"H": [1.09, 1.09, 1.09], "C": [1.51]}, "height_over_the_clean_face's_outermost_heavy_atom_ang": 2.2, "binding_energy_eV": {"r²SCAN": 291.97, "HSE06": 292.0, "PBEsol": 291.93}, "shifts": [{"from": "free iPrOH's C bonded to 3 H and C (the mean of 2 such atoms, at 290.64 eV in r²SCAN, which lie from 290.56 to 290.73)", "eV": {"r²SCAN": 1.33, "HSE06": 1.35, "PBEsol": 1.25}, "initial-state_part_in_r²SCAN_eV": 1.93, "final-state_part_in_r²SCAN_eV": -0.6}], "in_r²SCAN": {"bader_charge_without_and_with_the_hole_e": [0.07, -1.1], "species'_gain_of_bader_electrons_with_the_hole": 0.07, "correction_for_the_hole's_images_already_included_eV": 2.56}}, {"line": "Si 2p3/2", "atom": "Si5", "which_is": "surface Si bonded to 4 O, and to O of the species", "atoms_like_it_with_itself": 1, "bond_lengths_ang": {"O": [1.68, 1.72, 1.72, 1.74], "species O": [1.82]}, "height_over_the_clean_face's_outermost_heavy_atom_ang": -1.5, "binding_energy_eV": {"r²SCAN": 109.57, "HSE06": 109.65, "PBEsol": 109.29}, "shifts": [{"from": "the substrate's own line", "eV": {"r²SCAN": 0.76, "HSE06": 0.8, "PBEsol": 0.72}, "initial-state_part_in_r²SCAN_eV": 0.94, "final-state_part_in_r²SCAN_eV": -0.18}], "in_r²SCAN": {"bader_charge_without_and_with_the_hole_e": [3.23, 3.37], "correction_for_the_hole's_images_already_included_eV": 2.2}}], "agreement_of_the_functionals": {"shifts_whose_sign_they_agree_on": 6, "shifts_whose_sign_they_disagree_on": 0, "their_mean_span": "0.10 eV, or 7% of the shifts' mean size"}, "clean_face's_top_atoms'_binding_energies_in_r²SCAN_eV": ["O bonded to H and Si, 0.3 Å deep: 538.64", "Si bonded to 4 O, 1.1 Å deep: 109.34", "O bonded to 2 Si, 1.6 Å deep: 537.91"], "structure": {"about": "In Å, with z along the outward normal. The atoms with lines are numbered, and the rest of the species and the slab's nearest atoms follow.", "cell_ang": [[12.048, 0.0, 0.0], [-0.184, 12.041, 0.0], [0.0, 0.0, 23.0]], "atoms": ["O1 0.00 0.00 0.00", "C2 0.50 -1.25 0.67", "C3 -0.60 -2.28 0.73", "C4 1.05 -0.82 2.01", "Si5 -0.67 0.20 -1.68", "H -1.43 -1.93 1.36", "H -0.98 -2.51 -0.26", "H -0.19 -3.19 1.17", "H 1.29 -1.57 0.00", "H 1.81 -0.05 1.90", "H 0.25 -0.45 2.66", "H 1.50 -1.68 2.49", "H -0.50 0.57 0.60", "O 0.28 1.22 -2.63", "O 0.29 -1.15 -2.15", "O -2.19 -0.61 -1.60", "O -1.38 1.65 -1.02", "O -2.00 0.69 -4.11", "Si -2.70 2.46 -1.44", "O 2.42 -2.81 -2.59", "Si 0.39 1.93 -4.05", "Si -3.80 -0.23 -1.77", "O 2.20 -4.51 -0.72", "Si 1.46 -1.62 -3.18", "O -2.49 -5.44 -0.51", "O -1.84 -1.94 -3.98", "Si 3.35 -3.76 -1.68", "O -3.91 1.32 -1.18", "Si -2.78 -0.70 -4.38"]}, "run_times": ["the ground state of a slab in VASP, in PBEsol and then r²SCAN and then HSE06, with its answer to a field (107 atoms): 658 s on 16 vCPUs (AMD EPYC).", "a core hole of a slab in VASP, in PBEsol and then r²SCAN and then HSE06, 5 runs (107 atoms): 389 to 918 s each on 16 vCPUs (AMD EPYC, Intel Xeon)."]}